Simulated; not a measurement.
{"property": "binding of a point defect to a dislocation", "host": "AlAs", "host_structure": "zinc-blende", "dislocation": "30° Shockley partial", "burgers_vector": "1/6⟨112⟩, 2.32 Å long", "line": "⟨110⟩", "glide_plane": "{111}", "core": "Al core", "form": "glide set, with its core atoms paired along the line", "defect": "interstitial O", "series": ["Interstitials at the 30° Shockley partial (Al core) in AlAs, by defect", "Interstitial O at the dislocations of AlAs, by dislocation"], "definition": "The defect's energy in the perfect crystal less that at its best place found at the core, each over the same cell without it, so that a positive value means attraction. The defect is defined by the atoms added and removed, and may take any shape. The main value has the Fermi level at the middle of each method's own gap, and on each side the charge that HSE06 makes stable there, among those found. The cores' own bands keep their filling.", "cell": "A periodic cell of 576 atoms, 16.1 Å long along the line, has two straight dislocations of opposite sign, joined by a ribbon of intrinsic stacking fault. Each lies 19 Å from the nearest other, and the cell was strained to cancel its mean stress, except along the line. The two cores are chemically unlike, and can carry opposite charges, which shifts each one's electrostatic potential. One dislocation takes the defect.", "method": "Plane-wave PAW DFT in our DFT code, at 0 K, with no vibrations or spin–orbit coupling. Every run has a cutoff of 330 eV (the middle of its fade, and below the program's default for many elements), with our DFT code's larger frozen core for As, and Gaussian smearing of 0.01 eV. r²SCAN relaxed the structures, at its own lattice. The values in HSE06 and a dielectric-dependent r²SCAN hybrid (12.1% exact exchange, which is 1/ε∞ in r²SCAN) are single points on those. Each supercell's energy follows our DFT code's search for lower electronic states, magnetic ones included. The reference is a perfect supercell of 576 atoms with the same length along the line. Forces are under 0.02 eV/Å, at the k-point (¼, ¼, ¼). Charged cells have Kumagai and Oba's correction, with r²SCAN's static permittivity (a mean of 10.3), and the two cells are aligned by the potential at the atoms farthest from the cores. A charge counts only where our own test finds its carriers bound to the defect, and not spread through the cell or along a core. A carrier that only a hybrid's own relaxation would trap is missed.", "search": "At the core the learned potential PET-MAD made 96 relaxations, from unlike hollows and other places and from random leaps. At each charge of the main search another learned potential relaxed 76 starts. In 144 more in all, the interstitial had changed places with a near atom. DFT relaxed 13 structures: the lowest of those, and at other charges its own lowest. The perfect crystal was searched likewise, with 12 in DFT.", "known_errors": "This kind of calculation missed its small check against measurements. In Si, r²SCAN binds neutral O 44% and neutral B 90% more strongly than measured, and neutral Au 53% more weakly, though measurements average over sites. A weaker check of sites, mostly against images of nitride alloys, passed with 9 of 10: in eight cases in GaN, AlN and diamond (four from one experiment) r²SCAN puts the solute on the observed side of the core, as its size alone would, and in GaN it picks the dislocation that gathers more Al, but not the one that gathers more Mg. Binding energies in other hosts, and the charge levels, are unchecked. In 15 repeats, a cell with 1.8 times the atoms changed r²SCAN's binding by 0.025 eV (3%) on average, and by up to 0.08 eV (20%) for a charged dopant in GaAs. In 5, a longer line changed it by 0.016 eV (1%) on average. In 29 random cases, two searches from different seeds, one twice as wide and neither with exchanges of atoms, gave main values within 0.05 eV in 25. For a vacancy and an interstitial in SiC they differed by 0.6 and 0.7 eV (19 and 66%). In 6 cases the energy at some charge differed by over 0.1 eV, so the other charges and the levels are less sure. On 67 bindings in 14 semiconductors, r²SCAN in VASP differed by 0.024 eV (2%) on average, and at most by 0.18 eV (43%), for Cu in InP. That leaves out five in which VASP ended in another spin state, and those in which it gave no value. In 58 tests of r²SCAN, PBEsol and RPBE on small cells, these settings gave forces within 0.5% of those at 600 eV with the default cores.", "charge": {"at_the_core": 0, "in_the_perfect_crystal": 0}, "binding_energy_eV": {"r²SCAN": 3.08, "HSE06": 2.92, "dielectric-dependent r²SCAN hybrid": 3.12}, "agreement": "All find attraction. They span 0.20 eV, or 7% of their mean size.", "by_charge": {"+2": {"r²SCAN at the core": "3 Al at 1.75–1.88 Å, 0.0 μB, but not stable while the clean core is neutral, so the core itself may hold these carriers", "r²SCAN in the perfect crystal": "leaves holes in a band"}, "+1": {"r²SCAN at the core": "3 Al at 1.75–1.98 Å, 1.0 μB, but not stable while the clean core is neutral, so the core itself may hold these carriers", "r²SCAN in the perfect crystal": "not calculated"}, "0": {"r²SCAN at the core": "3 Al at 1.76–1.96 Å, 0.0 μB", "r²SCAN in the perfect crystal": "1 Al + 1 As at 1.69–1.76 Å, 0.0 μB", "binding_eV": {"r²SCAN": 3.08, "HSE06": 2.92}}, "−1": {"r²SCAN at the core": "not calculated", "r²SCAN in the perfect crystal": "3 Al at 1.81–1.85 Å, 1.0 μB"}, "−2": {"r²SCAN at the core": "changes the other dislocation's bonds, probably by passing carriers to it", "r²SCAN in the perfect crystal": "4 Al at 1.97–1.98 Å, 0.0 μB"}}, "charge_levels": {"about": "Transitions between the charges that count, in eV above the perfect crystal's valence edge, so with no shallow, hydrogen-like ones. HSE06 has only the charges that r²SCAN makes stable, or nearly so, in or near its gap, at the core or in the crystal. The core's are given only within the window in which the clean core stays neutral, as judged by the clean array's bands and by opening a bond to trap two carriers.", "r²SCAN": {"crystal's_gap": 1.81, "in_the_perfect_crystal": {"0/−2": 0.77}, "window": [0.69, 1.4], "at_the_core": "none found", "binding_eV_with_the_Fermi_level_at_the_window's_ends": [3.08, 1.81]}, "HSE06": {"crystal's_gap": 2.09, "in_the_perfect_crystal": {"0/−2": 1.05}, "window": [0.86, 1.83], "at_the_core": "none found", "binding_eV_with_the_Fermi_level_at_the_window's_ends": [2.92, 1.36]}}, "by_place": {"about": "r²SCAN's binding at each unlike place that it relaxed, with the charge 0 there and in the perfect crystal.", "columns": ["x from the core's middle (Å)", "y", "the clean site's volume (% over the crystal's)", "nearest atoms", "binding (eV)"], "rows": [[0.8, 0.6, 1.2, "3 Al at 1.76–1.96 Å", 3.08], [-0.6, 0.6, 1.0, "3 Al at 1.75–1.97 Å", 3.07], [-0.2, 1.3, -0.7, "3 Al at 1.76–1.98 Å", 3.02], [0.1, 0.6, 0.2, "2 Al at 1.68 Å", 3.0]]}, "structures_in_r²SCAN": {"about": "Of the main states. Atoms are given in Å from the guest, with z along the line, and at the core y normal to {111}. The crystal's nearest neighbours are 2.46 Å apart. An interstitial's clean site is the six nearest atoms of the clean cell. A Löwdin charge depends on its basis, and suits only a comparison of the two places.", "clean_core": {"period_ang": 8.03, "in_8.03_ang_of_line": {"rings_of_3_4_5_or_7_atoms": {"5": 3}, "atoms_without_their_four_usual_neighbours": {"Al bonded to 1 Al and 3 As": 2}}, "shortest_and_longest_bonds_ang": {"Al–As": [2.41, 2.56], "Al–Al": [2.59, 2.59]}, "least_and_greatest_bond_angle_deg": [87, 128]}, "at_the_core": {"ang_from_the_core's_middle": 1.0, "side": "the extra half-plane's (compressed)", "clean_site's_Voronoi_volume_percent_over_the_crystal's": 1.2, "electron's_potential_energy_at_the_clean_site_over_the_far_atoms'_eV": 0.49, "nearest_atoms": "3 Al at 1.76–1.96 Å", "host_atoms_that_moved_over_0.3_bonds": 0, "Lowdin_charge_e": -0.86, "moment_added_to_the_cell_muB": 0.0, "atoms": ["O 0.00 0.00 0.00", "Al -0.67 0.00 -1.62", "Al -0.50 -0.05 1.70", "Al 1.94 -0.25 -0.16", "As 1.54 -1.28 2.04", "As 1.32 -1.13 -2.44", "As -0.73 2.40 -1.93", "As -0.68 2.33 2.19", "As -2.82 -1.09 -1.54", "As 2.66 2.16 -0.03", "Al -1.81 3.11 0.17", "As -2.65 -1.05 2.45", "Al -3.95 -0.27 0.48", "Al 1.60 3.08 -2.02", "Al 1.61 3.09 2.00", "Al 1.14 -3.61 1.38"]}, "in_the_perfect_crystal": {"nearest_atoms": "1 Al + 1 As at 1.69–1.76 Å", "host_atoms_that_moved_over_0.3_bonds": 0, "Lowdin_charge_e": -0.8, "moment_added_to_the_cell_muB": 0.0, "relaxation_volume_from_the_cell's_pressure_ang3": 12.9, "atoms": ["O 0.00 0.00 0.00", "Al 0.43 -1.63 0.00", "As 0.49 1.69 0.00", "As -1.91 -2.33 0.00", "Al -0.70 2.15 -2.09", "Al -0.70 2.15 2.09", "As 1.68 -2.21 -2.03", "As 1.68 -2.21 2.03", "Al 2.92 2.04 0.00", "As -2.95 1.14 -1.99", "As -2.95 1.14 1.99", "Al -2.95 -1.34 -1.98", "Al -2.95 -1.34 1.99", "As 0.50 1.15 -4.00", "As 0.50 1.15 4.00", "Al 0.49 -1.32 -3.99", "Al 0.49 -1.32 3.99"]}}, "run_times": ["r²SCAN relaxation of the host alone in the dipole's cell, with a search for lower electronic states, in our DFT code (576 atoms): 28 s on one H100.", "a search of a defect's sites and shapes, with the learned potential PET-MAD, 2 runs (576 atoms): 395 to 545 s each on 16 vCPUs (AMD EPYC).", "r²SCAN relaxation of the defect in the dipole's cell, with a search for lower electronic states, in our DFT code, 13 runs (577 atoms): 31 to 82 s each on one H100.", "relaxations with a learned potential, and not DFT, 13 runs (577 atoms): 6 to 23 s each on one shared H100.", "r²SCAN relaxation of the host after the guest has left, in the dipole's cell, with a search for lower electronic states, in our DFT code, 4 runs (576 atoms): 30 to 44 s each on one H100.", "HSE06 single point of the defect in the dipole's cell, with a search for lower electronic states, in our DFT code, 3 runs (577 atoms): 52 to 56 s each on one H100.", "HSE06 single point of the host alone in the dipole's cell, with a search for lower electronic states, in our DFT code (576 atoms): 48 s on one H100.", "r²SCAN relaxation of carriers that the clean core traps, in the dipole's cell, with a search for lower electronic states, in our DFT code, 2 runs (576 atoms): 27 to 141 s each on one H100.", "HSE06 single point of carriers that the clean core traps, in the dipole's cell, with a search for lower electronic states, in our DFT code (576 atoms): 49 s on one H100.", "dielectric-dependent r²SCAN hybrid single point of the defect in the dipole's cell, with a search for lower electronic states, in our DFT code (577 atoms): 77 s on one H100.", "dielectric-dependent r²SCAN hybrid single point of the host alone in the dipole's cell, with a search for lower electronic states, in our DFT code (576 atoms): 67 s on one H100.", "r²SCAN relaxation of the host alone in the perfect supercell, with a search for lower electronic states, in our DFT code (576 atoms): 24 s on one H100.", "r²SCAN relaxation of the defect in the perfect supercell, with a search for lower electronic states, in our DFT code, 12 runs (577 atoms): 30 to 363 s each on one H100.", "HSE06 single point of the defect in the perfect supercell, with a search for lower electronic states, in our DFT code, 2 runs (577 atoms): 54 to 63 s each on one H100.", "HSE06 single point of the host alone in the perfect supercell, with a search for lower electronic states, in our DFT code (576 atoms): 50 s on one H100.", "dielectric-dependent r²SCAN hybrid single point of the defect in the perfect supercell, with a search for lower electronic states, in our DFT code (577 atoms): 78 s on one H100.", "dielectric-dependent r²SCAN hybrid single point of the host alone in the perfect supercell, with a search for lower electronic states, in our DFT code (576 atoms): 72 s on one H100."]}